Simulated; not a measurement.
{"formula": "Y2Pd4Zn5", "space_group": "Fmmm", "property": "optical response and colour of a metal", "method": {"name": "r²SCAN", "program": "dft", "known_error": "In our tests on 21 metals, its reflectance near 633 nm missed the measured one by 4 percentage points in the median, but by 19 to 28 in copper, TiN and AuAl₂, and in an earlier test by 38 in VN."}, "notes": ["The spectrum is that of independent particles, without local fields or spin–orbit coupling. The free electrons' damping isn't calculated, but taken as 0.1 eV. The transitions between bands are smeared by 0.1 eV, and their lifetimes, which would smooth peaks and dips, are left out.", "A reflectance is a flat surface's at normal incidence, and the colour is that of its mirror reflection in daylight. They and ε are means over polarisations. The film is free-standing and has that mean ε, and the sunlight is AM1.5G. The sphere is far smaller than the wavelength, and a value for a range is a mean over photon energy.", "The lowest plasmon is taken as the first energy at which ε₁ rises through zero with an ε₂ under 2, or under 5 if that zero is sharp. The strongest peak of energy loss can lie far higher. Over 8 eV ε₁ often grazes zero, so the plasmon can be many eV wide, and another zero could have counted. Its energy hasn't been tested against measurement."], "structure": {"cell": {"a": 5.225, "b": 9.024, "c": 16.61}, "sites": [["Y", "8i", 0, 0, 0.3562], ["Pd", "16m", 0, 0.162, 0.1274], ["Zn", "4a", 0, 0, 0], ["Zn", "8e", 0.25, 0.25, 0], ["Zn", "8f", 0.25, 0.25, 0.25]], "relaxed_in": "r²SCAN", "starting_structure": "a calculated one from the Alexandria database"}, "values": {"unscreened_plasma_energy_of_free_electrons_eV": 3.82, "least_unscreened_plasma_energy_over_polarisations_eV": 3.1, "polarisation_of_plasmon_and_onset": "along c", "lowest_plasmon_eV": 11.72, "interband_onset_eV": null, "reflectance_percent": {"450 nm": 46, "550 nm": 53, "633 nm": 61, "650 nm": 62}, "permittivity_at_633_nm": {"ε1": -7.4, "ε2": 14}, "interband_ε2": {"0.5 eV": 113, "0.75 eV": 45, "1 eV": 26, "1.25 eV": 25, "1.5 eV": 20, "2 eV": 13, "3 eV": 10, "5 eV": 6.0}, "plasmonic_quality_−ε1/ε2_at_633_nm": 0.52, "colour_CIELAB": {"L*": 78, "a*": 5, "b*": 8, "C*": 9}, "sunlight_absorbed_by_an_opaque_piece_percent": 37, "daylight_through_a_10_nm_film_percent": 36, "width_of_hyperbolic_range_eV": 0.0, "absorption_of_a_small_sphere_in_water_um2_per_um3": {"400 to 700 nm": 23, "700 to 1350 nm": 5.2}, "mean_interband_ε2_from_800_to_2500_nm": 38}, "ground_state": {"method": "r²SCAN", "program": "dft", "energy_above_hull_meV_per_atom": 54, "magnetic_order": "none"}, "notes_on_the_results": {"notes": ["The free electrons' plasma energy is 3.82 eV (3.1 along a, 3.6 along b and 4.6 along c). The plasmon is given for light polarised along c, where the crystal conducts best. That polarisation's ε₁ first rises through zero at 8.29 eV, but with an ε₂ of 2.4 that is too damped to count as a plasmon. With such a loss a zero counts only if its width is under a fifth of its energy, and this one's width is 6.61 eV. The lowest zero that is sharp, or has little loss, is the plasmon at 11.72 eV.", "For light polarised along c, the ε₂ of the transitions between bands is already over 1 at 0.3 eV, the lowest energy that is looked at, so no onset is given. A clear window, in which it stays under 1 just above the plasmon, is looked for only where the plasmon lies under 5 eV.", "At 633 nm, by axis, ε is −6.8 + 18i along a, −5.0 + 13i along b and −10 + 11i along c. Depending on the polarisation, it reflects 60% along a, 56% along b and 68% along c, a contrast of 12 points.", "The absorption of a small sphere of it in water has no strong, clear peak between 0.5 and 5 eV, but rises to 89 μm² per μm³ by 5 eV. The sphere's plasmon needs ε₁ near −3.5 and a small ε₂.", "From 3.47 eV to 4.54 eV, ε₁ is negative for one polarisation and positive for another, and that is the widest of several such stretches. But to count as hyperbolic it has to be larger in size than ε₂ in both, and no such range is 0.05 eV wide. Within that stretch it comes nearest at 3.88 eV, where ε is 1.0 + 11i along a, 1.5 + 7.2i along b and −2.6 + 7.6i along c."]}, "run_times": {"this_property": ["r²SCAN single point with independent-particle optics (11 atoms, 300 k-points, 150-point k-mesh for the optics, 166 bands, k·p interpolation between the k-points): 2.5 min on 4 vCPUs (Intel Xeon)."]}}